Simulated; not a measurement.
{"formula": "VRu2Ir", "space_group": "P1", "property": "electric field gradients and quadrupole couplings", "method": {"name": "r²SCAN", "program": "dft", "known_error": "These runs use's own PAW data, which differ from the ground state's."}, "notes": ["The gradients are for atoms at rest. Vzz is the tensor's principal value of largest size. A coupling is the size of eQVzz/h, for the isotope's tabulated quadrupole moment Q (Stone, IAEA, INDC(NDS)-0833, 2021). A site's number counts its element's sites in the structure's order.", "Spin–orbit coupling is left out, which can move the gradients at and beside Ir. In our tests it moved some heavy elements' by next to nothing, and Bi's in Bi₂Se₃ by over half."], "caution": "Some of these results are doubtful; see the notes after them.", "structure": {"cell": {"a": 5.068, "b": 5.083, "c": 5.385, "alpha": 106, "beta": 105.36, "gamma": 115.17}, "sites": [["V", "1a", 0, 0, 0], ["V", "1a", 0.4426, 0.9154, 0.3565], ["Ru", "1a", 0.0077, 0.9926, 0.4957], ["Ru", "1a", 0.4317, 0.922, 0.8523], ["Ru", "1a", 0.5052, 0.49, 0.4951], ["Ru", "1a", 0.9278, 0.4142, 0.3383], ["Ir", "1a", 0.5104, 0.5002, 0.0086], ["Ir", "1a", 0.9324, 0.4233, 0.8493]], "relaxed_in": "r²SCAN", "starting_structure": "a calculated one from the Open Quantum Materials Database"}, "values": {"sites": {"V1": {"Vzz_1e21_V_per_m2": -2.09, "asymmetry": 0.27, "isotope": "51V", "quadrupole_coupling_size_MHz": 2.63, "highest_NQR_line_MHz": 0.559}, "V2": {"Vzz_1e21_V_per_m2": -1.87, "asymmetry": 0.71, "isotope": "51V", "quadrupole_coupling_size_MHz": 2.36, "highest_NQR_line_MHz": 0.478}, "Ru1": {"Vzz_1e21_V_per_m2": 1.68, "asymmetry": 0.99, "isotope": "101Ru", "quadrupole_coupling_size_MHz": 18.7, "highest_NQR_line_MHz": 4.95}, "Ru2": {"Vzz_1e21_V_per_m2": 1.98, "asymmetry": 0.63, "isotope": "101Ru", "quadrupole_coupling_size_MHz": 22.0, "highest_NQR_line_MHz": 6.18}, "Ru3": {"Vzz_1e21_V_per_m2": -2.02, "asymmetry": 0.8, "isotope": "101Ru", "quadrupole_coupling_size_MHz": 22.4, "highest_NQR_line_MHz": 6.14}, "Ru4": {"Vzz_1e21_V_per_m2": 2.94, "asymmetry": 0.78, "isotope": "101Ru", "quadrupole_coupling_size_MHz": 32.7, "highest_NQR_line_MHz": 8.95}, "Ir1": {"Vzz_1e21_V_per_m2": 4.93, "asymmetry": 0.23, "Vzz_axis": "at 83° to its shortest bond (to V)", "isotope": "191Ir", "quadrupole_coupling_size_MHz": 97.2, "highest_NQR_line_MHz": 49.0}, "Ir2": {"Vzz_1e21_V_per_m2": 4.08, "asymmetry": 0.99, "isotope": "191Ir", "quadrupole_coupling_size_MHz": 80.5, "highest_NQR_line_MHz": 46.4}}}, "ground_state": {"method": "r²SCAN", "program": "dft", "energy_above_hull_meV_per_atom": 6, "magnetic_order": "none"}, "notes_on_the_results": {"notes": ["By Löwdin's projections in the DFT code, Ir1's d orbitals hold 7.83 electrons, and dxy + dx²−y² − (dxz + dyz)/2 − dz² is +0.08, with z along the axis of Vzz; Ir2's d orbitals hold 7.87 electrons, and dxy + dx²−y² − (dxz + dyz)/2 − dz² is −0.01, with z along the axis of Vzz. These counts move charge from anions to cations, so they compare only between sites with like neighbours, and to about 0.03 electron. A positive imbalance makes Vzz more positive, but uneven p orbitals, which aren't counted, often outweigh it.", "The gradient at Ir1 and Ir2 is less sure than the known error says.", "At V1, V2, Ru1, Ru2, Ru3 and Ru4, a coarser mesh of k-points may change the gradient by up to a quarter, or by 0.04 × 10²¹ V/m² where it is small.", "Where the asymmetry is near 1, Vzz's sign and axis say little."]}, "run_times": {"this_property": ["r²SCAN single point with electric field gradients (8 atoms, 3,840 k-points): 4.9 min on 16 vCPUs (Intel Xeon).", "r²SCAN single point with electric field gradients on a coarser k-mesh as a check (8 atoms, 1,872 k-points): 1.9 min on 16 vCPUs (Intel Xeon).", "r²SCAN single point (8 atoms, 810 k-points): 42 s on 16 vCPUs (AMD EPYC).", "Together these used 2.0 vCPU-hours."]}}